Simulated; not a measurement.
{"formula": "LaAl4", "space_group": "I4/mmm", "property": "electric field gradients and quadrupole couplings", "method": {"name": "r²SCAN", "program": "dft", "known_error": "In our tests on 74 crystals, 83 quadrupole couplings of various elements lay typically 10% from the measured ones, and within 25% four times in five, though small ones can be far off."}, "notes": ["The gradients are for atoms at rest. Vzz is the tensor's principal value of largest size. A coupling is the size of eQVzz/h, for the isotope's tabulated quadrupole moment Q (Stone, IAEA, INDC(NDS)-0833, 2021). A site's number counts its element's sites in the structure's order."], "caution": "Some of these results are doubtful; see the notes after them.", "values": {"sites": {"La": {"Vzz_1e21_V_per_m2": 4.17, "asymmetry": 0.0, "isotope": "139La", "quadrupole_coupling_size_MHz": 20.8, "highest_NQR_line_MHz": 4.45}, "Al1": {"Vzz_1e21_V_per_m2": -1.59, "asymmetry": 0.0, "Vzz_axis": "along c", "isotope": "27Al", "quadrupole_coupling_size_MHz": 5.64, "highest_NQR_line_MHz": 1.69}, "Al2": {"Vzz_1e21_V_per_m2": 0.18, "asymmetry": 0.0, "Vzz_axis": "along c (towards a neighbouring Al)", "isotope": "27Al", "quadrupole_coupling_size_MHz": 0.631, "highest_NQR_line_MHz": 0.189}}}, "structure": {"cell": {"a": 4.351, "c": 11.198}, "sites": [["La", "2a", 0, 0, 0], ["Al", "4d", 0, 0.5, 0.25], ["Al", "4e", 0, 0, 0.3853]], "relaxed_in": "r²SCAN", "starting_structure": "a calculated one from the Materials Project"}, "ground_state": {"method": "r²SCAN", "program": "dft", "energy_above_hull_meV_per_atom": 5, "magnetic_order": "none"}, "notes_on_the_results": {"notes": ["By Löwdin's projections, Al1's p orbital along the axis of Vzz holds 0.79 electrons, and the two across it 0.67 each on average; Al2's p orbital along the axis of Vzz holds 0.75 electrons, and the two across it 0.77 each on average. These counts move charge from anions to cations, so they compare only between sites with like neighbours, and to about 0.03 electron. So small an imbalance says little about the gradient.", "At La, a coarser mesh of k-points may change the gradient by up to a quarter, or by 0.04 × 10²¹ V/m² where it is small."]}, "run_times": {"this_property": ["r²SCAN single point with electric field gradients, 2 runs (5 atoms): 6 s (1,728 k-points) and 11 s (4,000 k-points) on 4 vCPUs (AMD EPYC).", "r²SCAN single point (5 atoms, 864 k-points): 6 s on 4 vCPUs (AMD EPYC).", "Together these used 92 vCPU-seconds."]}}